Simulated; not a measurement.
{"material": "P-62m Pd₂Si(11-21) on Pm-3m ScPd₃(111)", "family": "joints between two conductors", "design": {"substrate": "ScPd3", "film": "Pd2Si", "fit": 1}, "method": "One abrupt interface between two stoichiometric slabs in vacuum, at 0 K, with the film strained to the substrate. Indices are on the axes of each space group's standard setting. Each crystal was relaxed beforehand in r²SCAN+rVV10 in VASP. The learned potential PET-MAD ranked its faces and endings, and with D3 chose the arrangement, and but for magnetic metals and some other magnets set the film's thinning and inner displacements and each slab's far face, which DFT holds as they are. r²SCAN+rVV10 in our DFT code (PAW, 480 eV, dipole correction) relaxed up to 6 Å on each side of the interface, and the same atoms of each slab alone, for up to three pairs of endings. The values are those of the pair with the highest work of separation less the cost of its two cuts, which is the potential's less what the bare slabs gain in DFT.", "check_against_measurements": {"summary": "The works were compared with published values for 30 pairs. The 6 pairs of solid elements, whose values rest on estimated surface energies, were 0.27 J/m² off (root mean square), but the 24 of a metal on a carbide, nitride or boride, mostly measured as liquid drops and then raised by 28% (the median by which the solid metals' calculated surface energies exceed their liquids' measured surface tensions), were 1.3 J/m² too high on average, and their differences hardly beat predicting none (1.15 against 1.26 J/m²). The work functions of 41 faces, nearly all of elements, were 0.31 eV off, and 0.11 eV too low on average. Works between other compounds, and the distance, are unchecked. About a fifth of the library was added after this comparison: most of its magnets, ordered alloys and semimetals, every crystal of over 24 atoms, and those with Pr, Nd or a noble gas.", "properties": {"work of separation": {"bar": "missed, with an error in a change of 1.18 J/m², against a bar of 0.45 and 1.44 for predicting no change", "least_change_taken_as_resolved": "1.45 J/m²"}, "contact potential": {"bar": "missed, with an error in a change of 0.41 eV, against a bar of 0.30 and 0.82 for predicting no change", "least_change_taken_as_resolved": "0.45 eV"}}}, "warnings": ["Nothing tests how far the two crystals would react in time, or whether this interface could be grown. Other faces, endings or oxygen contents can give very different values."], "substrate": {"formula": "ScPd3", "space_group": "Pm-3m", "lattice_lengths_A": [3.966, 3.966, 3.966], "face": "(111)", "cells_in_the_ending": 1, "outer_planes_before_relaxing": "ScPd₃, ScPd₃ at 2.3 Å", "on_the_relaxed_bare_face": "each element's outermost atom lies at a depth of 0.0 Å for Pd and 0.1 Å for Sc", "bare_work_function_eV": 4.51}, "film": {"formula": "Pd2Si", "space_group": "P-62m", "lattice_lengths_A": [6.466, 6.466, 3.492], "face": "(11-21)", "cells_in_the_ending": 1, "outer_planes_before_relaxing": "Pd₂Si₂, Pd₃ at 0.6 Å, PdSi at 1.2 Å, Pd₂Si₂ at 2.5 Å", "on_the_relaxed_bare_face": "each element's outermost atom lies at a depth of 0.0 Å for Si and 0.0 Å for Pd", "note": "The lattice lengths are the unstrained crystal's, and the bare levels the strained film's.", "bare_work_function_eV": 5.07}, "fit": "2 cells of Pd₂Si(11-21) on 4 of ScPd₃(111), with [11-2-6] along [1-21], in 109.0 Å² and 186 atoms; the film is strained by +2.1% and +0.2% in the plane and −0.7% along its normal", "values": {"work_of_separation_J_per_m2": 3.48, "shortest_distance_across_A": 2.29, "contact_potential_eV": 0.56}, "standard_errors": {}, "definitions": {"work_of_separation_J_per_m2": "The energy to part the interface into two relaxed slabs, with the film still strained.", "shortest_distance_across_A": "The shortest distance between an atom of the substrate and one of the film.", "contact_potential_eV": "The film's work function less the substrate's, on the bare faces that join."}, "search": ["the learned potential PET-MAD, with D3's dispersion, relaxed 32 placings, and has a work of separation of 3.57 J/m² for this one", "ScPd₃ ends, before relaxing and in one cell of its face, in ScPd₃, ScPd₃ at 2.3 Å", "Pd₂Si ends, before relaxing and in one cell of its face, in Pd₂Si₂, Pd₃ at 0.6 Å, PdSi at 1.2 Å, Pd₂Si₂ at 2.5 Å"], "other_endings": [], "bonding": "shortest distance across 2.29 Å (Si–Pd, the film's atom first); contacts within 1.17 times their covalent radii and 0.7 Å of both atoms' shortest: Si–Pd 11.0 per nm² at 2.29–2.69 Å, Pd–Pd 23.9 per nm² at 2.68–3.16 Å, Pd–Sc 9.2 per nm² at 2.68–3.36 Å, Si–Sc 0.9 per nm² at 3.01 Å", "structure": {"cell_A": [[0.0, 9.714, 0.0], [-11.217, 0.0, 0.0], [0.0, 0.0, 38.4]], "symbols": "Sc Pd Pd Pd Sc Pd Pd Pd Sc Pd Pd Pd Sc Pd Pd Pd Sc Pd Pd Pd Sc Pd Pd Pd Sc Pd Pd Pd Sc Pd Pd Pd Sc Pd Pd Pd Sc Pd Pd Pd Sc Pd Pd Pd Sc Pd Pd Pd Sc Pd Pd Pd Sc Pd Pd Pd Sc Pd Pd Pd Sc Pd Pd Pd Sc Pd Pd Pd Sc Pd Pd Pd Sc Pd Pd Pd Sc Pd Pd Pd Sc Pd Pd Pd Sc Pd Pd Pd Sc Pd Pd Pd Sc Pd Pd Pd Si Pd Pd Pd Pd Pd Pd Si Si Si Pd Pd Pd Pd Pd Pd Si Si Si Pd Pd Pd Pd Pd Pd Si Si Si Pd Pd Pd Pd Pd Pd Si Si Si Pd Pd Pd Pd Pd Pd Si Si Si Pd Pd Pd Pd Pd Pd Si Si Si Pd Pd Pd Pd Pd Pd Si Si Si Pd Pd Pd Pd Pd Pd Si Si Si Pd Pd Pd Pd Pd Pd Si Si Si Pd Pd Pd Pd Pd Pd Si Si", "substrate_atoms": 96, "positions_from_the_learned_potential_A": [[-2.81, 1.62, 7.46], [-7.0, 4.04, 7.39], [-5.61, 1.64, 7.39], [-4.23, 4.04, 7.39], [-5.61, 3.24, 9.62], [-1.4, 0.81, 9.65], [-2.81, 3.24, 9.65], [-4.21, 0.81, 9.65], [-0.0, 0.0, 11.93], [-4.21, 2.43, 11.93], [-2.8, 0.0, 11.93], [-7.01, 2.43, 11.93], [-2.8, 1.62, 14.21], [-7.01, 4.05, 14.21], [-5.61, 1.62, 14.21], [-4.21, 4.05, 14.21], [-5.6, 3.25, 16.49], [-1.39, 0.8, 16.49], [-2.82, 3.24, 16.51], [-4.2, 0.84, 16.49], [-5.55, 9.67, 18.61], [-4.23, 2.35, 18.9], [-5.62, 4.78, 18.82], [-1.34, 2.43, 18.68], [-5.61, 6.48, 7.46], [-9.8, 8.9, 7.39], [-8.42, 6.5, 7.39], [-7.03, 8.9, 7.39], [-8.42, 8.1, 9.62], [-4.21, 5.67, 9.65], [-5.61, 8.1, 9.65], [-7.01, 5.67, 9.65], [-2.8, 4.86, 11.93], [-7.01, 7.29, 11.93], [-5.61, 4.86, 11.93], [-9.81, 7.29, 11.93], [-5.61, 6.48, 14.21], [-9.81, 8.9, 14.21], [-8.41, 6.48, 14.21], [-7.01, 8.9, 14.21], [-8.43, 8.1, 16.5], [-4.2, 5.68, 16.54], [-5.59, 8.08, 16.47], [-7.0, 5.64, 16.47], [-8.43, 4.83, 18.66], [-6.95, 7.21, 18.69], [-8.41, 9.63, 18.82], [-4.23, 7.3, 18.95], [-8.42, 1.62, 7.46], [-1.39, 4.04, 7.39], [-0.0, 1.64, 7.39], [-9.84, 4.04, 7.39], [-0.01, 3.24, 9.62], [-7.01, 0.81, 9.65], [-8.42, 3.24, 9.65], [-9.82, 0.81, 9.65], [-5.61, 0.0, 11.93], [-9.81, 2.43, 11.93], [-8.41, 9.71, 11.93], [-1.4, 2.43, 11.93], [-8.41, 1.62, 14.21], [-1.4, 4.05, 14.21], [-0.0, 1.62, 14.21], [-9.81, 4.05, 14.21], [-11.18, 3.26, 16.46], [-7.03, 0.79, 16.46], [-8.44, 3.23, 16.49], [-9.82, 0.83, 16.55], [-11.17, 9.67, 18.76], [-9.8, 2.45, 18.96], [-11.2, 4.9, 18.78], [-7.08, 2.35, 18.68], [-0.0, 6.48, 7.46], [-4.19, 8.9, 7.39], [-2.81, 6.5, 7.39], [-1.43, 8.9, 7.39], [-2.81, 8.1, 9.62], [-9.81, 5.67, 9.65], [-0.0, 8.1, 9.65], [-1.41, 5.67, 9.65], [-8.41, 4.86, 11.93], [-1.4, 7.29, 11.93], [0.0, 4.86, 11.93], [-4.21, 7.29, 11.93], [0.0, 6.48, 14.21], [-4.21, 8.9, 14.21], [-2.8, 6.48, 14.21], [-1.4, 8.9, 14.21], [-2.84, 8.13, 16.46], [-9.81, 5.69, 16.49], [-11.2, 8.1, 16.5], [-1.41, 5.66, 16.48], [-2.85, 4.8, 18.75], [-1.47, 7.29, 18.66], [-2.81, 0.05, 18.83], [-9.81, 7.21, 18.9], [-9.84, 4.34, 30.99], [-9.84, 6.7, 31.01], [-9.84, 9.47, 30.51], [-5.68, 7.29, 30.58], [-2.78, 7.29, 30.58], [-2.07, 0.35, 30.02], [-6.4, 0.34, 30.02], [-0.51, 7.83, 30.07], [-7.95, 7.83, 30.07], [-9.84, 1.48, 28.85], [-9.84, 3.96, 28.62], [-9.85, 6.81, 28.25], [-0.12, 9.29, 28.18], [-8.35, 9.28, 28.18], [-1.99, 7.19, 27.86], [-6.47, 7.19, 27.86], [-0.5, 5.02, 27.56], [-7.97, 5.02, 27.56], [-9.84, 8.57, 26.41], [-9.84, 1.36, 26.38], [-9.84, 4.18, 25.92], [-0.11, 6.67, 25.86], [-8.37, 6.67, 25.86], [-7.63, 9.46, 25.47], [-0.84, 9.46, 25.48], [-6.1, 7.28, 25.29], [-2.37, 7.29, 25.29], [-9.84, 5.9, 24.04], [-9.86, 8.41, 24.02], [-9.89, 1.53, 23.58], [-5.68, 8.82, 23.51], [-2.8, 8.85, 23.52], [-7.69, 6.8, 23.16], [-0.81, 6.74, 23.14], [-0.5, 9.58, 23.0], [-7.99, 9.54, 23.0], [-4.19, 8.09, 21.39], [-9.79, 5.64, 21.52], [-9.96, 8.6, 21.25], [-0.15, 1.4, 21.13], [-8.39, 1.34, 21.21], [-1.7, 8.76, 21.06], [-6.56, 8.96, 20.97], [-0.44, 6.73, 20.64], [-8.07, 7.11, 20.71], [-4.23, 9.2, 30.99], [-4.23, 1.84, 31.01], [-4.23, 4.61, 30.51], [-0.08, 2.44, 30.58], [-8.39, 2.44, 30.58], [-7.67, 5.2, 30.02], [-0.79, 5.2, 30.02], [-6.12, 2.97, 30.07], [-2.34, 2.97, 30.07], [-4.23, 6.34, 28.85], [-4.23, 8.81, 28.62], [-4.24, 1.95, 28.25], [-5.72, 4.43, 28.18], [-2.74, 4.43, 28.18], [-7.6, 2.34, 27.86], [-0.86, 2.34, 27.86], [-6.1, 0.16, 27.56], [-2.36, 0.17, 27.56], [-4.24, 3.71, 26.41], [-4.23, 6.22, 26.38], [-4.23, 9.04, 25.92], [-5.71, 1.81, 25.86], [-2.76, 1.81, 25.86], [-2.03, 4.6, 25.47], [-6.45, 4.6, 25.48], [-0.49, 2.44, 25.3], [-7.98, 2.43, 25.28], [-4.24, 1.03, 24.05], [-4.25, 3.55, 24.02], [-4.2, 6.38, 23.58], [-0.05, 3.99, 23.54], [-8.39, 3.98, 23.51], [-2.06, 1.92, 23.15], [-6.42, 1.88, 23.17], [-6.09, 4.75, 23.0], [-2.38, 4.68, 23.0], [-9.83, 3.23, 21.42], [-4.19, 0.79, 21.54], [-4.3, 3.76, 21.25], [-5.76, 6.28, 21.2], [-2.77, 6.19, 21.14], [-7.39, 3.98, 21.01], [-1.06, 4.01, 21.06], [-6.04, 2.03, 20.71], [-2.46, 2.1, 20.66]], "relaxed_positions_A": [[-2.81, 1.62, 7.46], [-7.0, 4.04, 7.39], [-5.61, 1.64, 7.39], [-4.23, 4.04, 7.39], [-5.61, 3.24, 9.62], [-1.4, 0.81, 9.65], [-2.81, 3.24, 9.65], [-4.21, 0.81, 9.65], [0.0, 0.0, 11.93], [-4.21, 2.43, 11.93], [-2.8, 0.0, 11.93], [-7.01, 2.43, 11.93], [-2.8, 1.62, 14.21], [-7.01, 4.05, 14.21], [-5.61, 1.62, 14.21], [-4.21, 4.05, 14.21], [-5.61, 3.25, 16.46], [-1.4, 0.8, 16.5], [-2.82, 3.24, 16.51], [-4.19, 0.83, 16.5], [-5.56, 9.68, 18.6], [-4.23, 2.37, 18.89], [-5.62, 4.77, 18.81], [-1.33, 2.43, 18.68], [-5.61, 6.48, 7.46], [-9.8, 8.9, 7.39], [-8.42, 6.5, 7.39], [-7.03, 8.9, 7.39], [-8.42, 8.1, 9.62], [-4.21, 5.67, 9.65], [-5.61, 8.1, 9.65], [-7.01, 5.67, 9.65], [-2.8, 4.86, 11.93], [-7.01, 7.29, 11.93], [-5.61, 4.86, 11.93], [-9.81, 7.29, 11.93], [-5.61, 6.48, 14.21], [-9.81, 8.9, 14.21], [-8.41, 6.48, 14.21], [-7.01, 8.9, 14.21], [-8.43, 8.1, 16.46], [-4.21, 5.68, 16.56], [-5.59, 8.08, 16.48], [-7.01, 5.64, 16.49], [-8.44, 4.83, 18.66], [-6.95, 7.22, 18.7], [-8.41, 9.62, 18.82], [-4.23, 7.31, 19.01], [-8.42, 1.62, 7.46], [-1.39, 4.04, 7.39], [-0.0, 1.64, 7.39], [-9.84, 4.04, 7.39], [-0.01, 3.24, 9.62], [-7.01, 0.81, 9.65], [-8.42, 3.24, 9.65], [-9.82, 0.81, 9.65], [-5.61, 0.0, 11.93], [-9.81, 2.43, 11.93], [-8.41, 9.71, 11.93], [-1.4, 2.43, 11.93], [-8.41, 1.62, 14.21], [-1.4, 4.05, 14.21], [0.0, 1.62, 14.21], [-9.81, 4.05, 14.21], [-11.18, 3.26, 16.43], [-7.02, 0.78, 16.48], [-8.44, 3.23, 16.5], [-9.82, 0.83, 16.57], [-11.18, 9.68, 18.74], [-9.8, 2.45, 19.01], [-11.2, 4.89, 18.82], [-7.08, 2.35, 18.7], [-0.0, 6.48, 7.46], [-4.19, 8.9, 7.39], [-2.81, 6.5, 7.39], [-1.43, 8.9, 7.39], [-2.81, 8.1, 9.62], [-9.81, 5.67, 9.65], [-0.0, 8.1, 9.65], [-1.41, 5.67, 9.65], [-8.41, 4.86, 11.93], [-1.4, 7.29, 11.93], [0.0, 4.86, 11.93], [-4.21, 7.29, 11.93], [0.0, 6.48, 14.21], [-4.21, 8.9, 14.21], [-2.8, 6.48, 14.21], [-1.4, 8.9, 14.21], [-2.84, 8.12, 16.44], [-9.82, 5.69, 16.51], [-11.21, 8.09, 16.51], [-1.4, 5.65, 16.49], [-2.85, 4.81, 18.73], [-1.49, 7.29, 18.67], [-2.81, 0.04, 18.85], [-9.82, 7.22, 18.9], [-9.83, 4.37, 31.01], [-9.83, 6.73, 31.04], [-9.83, 9.5, 30.54], [-5.68, 7.33, 30.6], [-2.77, 7.33, 30.6], [-2.06, 0.38, 30.04], [-6.39, 0.38, 30.05], [-0.5, 7.86, 30.09], [-7.94, 7.86, 30.09], [-9.83, 1.52, 28.88], [-9.83, 3.99, 28.64], [-9.84, 6.84, 28.27], [-0.11, 9.32, 28.2], [-8.34, 9.32, 28.2], [-1.98, 7.23, 27.88], [-6.46, 7.23, 27.88], [-0.49, 5.05, 27.58], [-7.96, 5.05, 27.58], [-9.83, 8.6, 26.44], [-9.83, 1.39, 26.4], [-9.83, 4.22, 25.94], [-0.1, 6.7, 25.89], [-8.36, 6.7, 25.88], [-7.64, 9.49, 25.48], [-0.83, 9.48, 25.5], [-6.09, 7.3, 25.3], [-2.36, 7.31, 25.31], [-9.84, 5.92, 24.06], [-9.85, 8.42, 24.04], [-9.87, 1.54, 23.57], [-5.68, 8.85, 23.54], [-2.78, 8.85, 23.54], [-7.69, 6.81, 23.17], [-0.8, 6.74, 23.14], [-0.49, 9.59, 23.01], [-7.98, 9.54, 23.01], [-4.21, 8.06, 21.48], [-9.78, 5.64, 21.54], [-9.92, 8.64, 21.26], [-0.14, 1.39, 21.14], [-8.34, 1.33, 21.2], [-1.67, 8.75, 21.07], [-6.54, 8.92, 20.97], [-0.41, 6.75, 20.62], [-8.08, 7.13, 20.71], [-4.22, 9.23, 31.01], [-4.22, 1.88, 31.04], [-4.22, 4.64, 30.54], [-0.07, 2.47, 30.6], [-8.38, 2.47, 30.6], [-7.66, 5.24, 30.04], [-0.78, 5.23, 30.05], [-6.11, 3.0, 30.09], [-2.33, 3.01, 30.09], [-4.22, 6.37, 28.88], [-4.22, 8.84, 28.64], [-4.23, 1.98, 28.27], [-5.71, 4.46, 28.2], [-2.73, 4.46, 28.2], [-7.59, 2.37, 27.88], [-0.85, 2.37, 27.88], [-6.09, 0.19, 27.58], [-2.35, 0.2, 27.58], [-4.23, 3.75, 26.44], [-4.22, 6.25, 26.4], [-4.22, 9.07, 25.94], [-5.7, 1.84, 25.89], [-2.75, 1.85, 25.88], [-2.02, 4.63, 25.49], [-6.42, 4.63, 25.49], [-0.48, 2.45, 25.31], [-7.96, 2.45, 25.3], [-4.22, 1.06, 24.07], [-4.23, 3.56, 24.03], [-4.2, 6.39, 23.56], [-0.05, 4.0, 23.55], [-8.38, 4.01, 23.53], [-2.05, 1.92, 23.15], [-6.4, 1.9, 23.18], [-6.09, 4.73, 23.01], [-2.37, 4.7, 23.01], [-9.82, 3.21, 21.48], [-4.2, 0.78, 21.57], [-4.25, 3.78, 21.25], [-5.79, 6.24, 21.2], [-2.74, 6.21, 21.14], [-7.4, 3.96, 21.01], [-1.11, 3.97, 21.06], [-6.0, 2.06, 20.72], [-2.46, 2.03, 20.63]], "largest_force_eV_per_A": 0.014}, "run_times": ["structure search with the learned potential PET-MAD and D3 (186 atoms): 336 s on 16 vCPUs (Intel Xeon).", "r²SCAN+rVV10 relaxation of a slab in our DFT code, 3 runs (90 to 186 atoms): 100 to 1,191 s each on 16 vCPUs (AMD EPYC, Intel Xeon).", "r²SCAN+rVV10 single point of a slab in our DFT code (186 atoms): 300 s on 60 vCPUs (AMD EPYC).", "r²SCAN+rVV10 single point of a slab in our DFT code, 2 runs (90 to 96 atoms): 318 to 352 s each on 16 vCPUs (Intel Xeon)."]}